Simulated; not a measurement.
{"series": "Loss of an alkene from X in VX4, in the gas", "what_changes": "the ligand X", "about": "These values are gathered from the members' own records, and the series may have further members that aren't given here. A pair of members is compared in the methods that have both. The methods disagree on it if two put it in opposite orders, each by more than any stated margin, and it's otherwise too close to tell if one is within that margin. Signs are counted likewise. A percentage is null where the mean size is within the margin. Agreement between methods doesn't show that they're right.", "quantities": [{"quantity": "the reaction's enthalpy at 298 K, in kJ/mol", "methods_and_checks": ["Single points, in Gaussian bases, on PBE0-D3(BJ) structures, with shared vibrational and spin–orbit terms. CCSD(T) is in a triple-zeta basis, with MP2's correction to quadruple zeta. A member may never have been made. The check that follows covers only the members that are marked as within it. On 16 measured enthalpies of reductive elimination (of H2, CH4, SiH4 or a halogen, mostly from groups 13 and 14), ωB97M-V is off by a mean of 11 kJ/mol (3.7%), and passes the marks that were set beforehand."], "members": [{"member": "V(NHtBu)4 (X = NHtBu, tert-butylamido)", "ωB97M-V": 75.1, "PBE0-D3(BJ)": 81.3, "r²SCAN-D4": 74.4, "ωB97M(2)": 82.1}, {"member": "V(NEtMe)4 (X = NEtMe, ethylmethylamido)", "ωB97M-V": 85.3, "PBE0-D3(BJ)": 99.1, "r²SCAN-D4": 90.7, "ωB97M(2)": 89.9}, {"member": "V(NEt2)4 (X = NEt2, diethylamido)", "ωB97M-V": 76.1, "PBE0-D3(BJ)": 88.9, "r²SCAN-D4": 80.5, "ωB97M(2)": 79.9}, {"member": "V(NiPr2)4 (X = NiPr2, diisopropylamido)", "ωB97M-V": 22.9, "PBE0-D3(BJ)": 29.6, "r²SCAN-D4": 20.1, "ωB97M(2)": 25.7}, {"member": "V(OEt)4 (X = OEt, ethoxo)", "ωB97M-V": 65.6, "PBE0-D3(BJ)": 79.2, "r²SCAN-D4": 73.5, "ωB97M(2)": 69.9}, {"member": "V(OiPr)4 (X = OiPr, isopropoxo)", "ωB97M-V": 72.5, "PBE0-D3(BJ)": 82.1, "r²SCAN-D4": 77.6, "ωB97M(2)": 78.2}, {"member": "V(OtBu)4 (X = OtBu, tert-butoxo)", "ωB97M-V": 80.5, "PBE0-D3(BJ)": 84.1, "r²SCAN-D4": 81.9, "ωB97M(2)": 86.2}], "agreement": {"margin": 4.0, "all methods": {"on_each_member's_sign": {"agree": 7, "disagree": 0}, "on_each_pair's_order": {"agree": 12, "disagree": 1, "too_close_to_tell": 8}}, "PBE0-D3(BJ) against ωB97M-V": {"on_each_member's_sign": {"agree": 7, "disagree": 0}, "on_each_pair's_order": {"agree": 13, "disagree": 1, "too_close_to_tell": 7}, "mean_difference": 9.47, "mean_absolute_difference_as_percent_of_the_mean_size": 13.9, "mean_absolute_difference_in_changes_between_members_as_percent_of_their_mean_size": 23.3}, "r²SCAN-D4 against ωB97M-V": {"on_each_member's_sign": {"agree": 7, "disagree": 0}, "on_each_pair's_order": {"agree": 16, "disagree": 0, "too_close_to_tell": 5}, "mean_difference": 2.96, "mean_absolute_difference_as_percent_of_the_mean_size": 5.8, "mean_absolute_difference_in_changes_between_members_as_percent_of_their_mean_size": 21.8}, "ωB97M(2) against ωB97M-V": {"on_each_member's_sign": {"agree": 7, "disagree": 0}, "on_each_pair's_order": {"agree": 17, "disagree": 0, "too_close_to_tell": 4}, "mean_difference": 4.84, "mean_absolute_difference_as_percent_of_the_mean_size": 7.1, "mean_absolute_difference_in_changes_between_members_as_percent_of_their_mean_size": 8.1}}}, {"quantity": "the saddle point's enthalpy over the separate reactants at 298 K, in kJ/mol", "methods_and_checks": ["Single points, in Gaussian bases, on PBE0-D3(BJ) structures, with shared vibrational and spin–orbit terms. CCSD(T) is in a triple-zeta basis, with MP2's correction to quadruple zeta. A member may never have been made. The check that follows covers only the members that are marked as within it. A check on 9 measured activation energies (of β-hydride elimination from alkyls of B, Al and Ga, and of the decay of SiH4, Si2H6 and GeH4) missed its marks, as only 5 gave a saddle in PBE0. With ωB97M-V added for such saddles, 9 of the same cases give one, and ωB97M-V is off by a mean of 10 kJ/mol (6.3%), and most on Si2H6, whose saddle lies under its products. Its changes between like molecules are 83% off, and too few are clear for a verdict."], "members": [{"member": "V(NHtBu)4 (X = NHtBu, tert-butylamido)", "ωB97M-V": 290.0, "PBE0-D3(BJ)": 274.4, "r²SCAN-D4": 265.8, "ωB97M(2)": 289.2}, {"member": "V(NEtMe)4 (X = NEtMe, ethylmethylamido)", "ωB97M-V": 272.6, "PBE0-D3(BJ)": 262.8, "r²SCAN-D4": 253.5, "ωB97M(2)": 270.3}, {"member": "V(NEt2)4 (X = NEt2, diethylamido)", "ωB97M-V": 265.9, "PBE0-D3(BJ)": 256.7, "r²SCAN-D4": 247.7, "ωB97M(2)": 263.8}, {"member": "V(NiPr2)4 (X = NiPr2, diisopropylamido)", "ωB97M-V": 298.0, "PBE0-D3(BJ)": 285.6, "r²SCAN-D4": 279.4, "ωB97M(2)": 296.7}, {"member": "V(OEt)4 (X = OEt, ethoxo)", "ωB97M-V": 258.7, "PBE0-D3(BJ)": 252.5, "r²SCAN-D4": 228.7, "ωB97M(2)": 254.9}, {"member": "V(OiPr)4 (X = OiPr, isopropoxo)", "ωB97M-V": 245.0, "PBE0-D3(BJ)": 243.2, "r²SCAN-D4": 220.3, "ωB97M(2)": 244.1}, {"member": "V(OtBu)4 (X = OtBu, tert-butoxo)", "note": "PBE0-D3(BJ) gave no saddle here that could be followed down to both sides, so for this barrier the structures and vibrations of the saddle and the reactants are ωB97M-V's.", "ωB97M-V": 224.6, "PBE0-D3(BJ)": 227.7, "r²SCAN-D4": 188.9, "ωB97M(2)": 223.7}], "agreement": {"margin": 4.0, "all methods": {"on_each_member's_sign": {"agree": 7, "disagree": 0}, "on_each_pair's_order": {"agree": 21, "disagree": 0}}, "PBE0-D3(BJ) against ωB97M-V": {"on_each_member's_sign": {"agree": 7, "disagree": 0}, "on_each_pair's_order": {"agree": 21, "disagree": 0}, "mean_difference": -7.41, "mean_absolute_difference_as_percent_of_the_mean_size": 3.1, "mean_absolute_difference_in_changes_between_members_as_percent_of_their_mean_size": 25.0}, "r²SCAN-D4 against ωB97M-V": {"on_each_member's_sign": {"agree": 7, "disagree": 0}, "on_each_pair's_order": {"agree": 21, "disagree": 0}, "mean_difference": -24.4, "mean_absolute_difference_as_percent_of_the_mean_size": 9.2, "mean_absolute_difference_in_changes_between_members_as_percent_of_their_mean_size": 25.0}, "ωB97M(2) against ωB97M-V": {"on_each_member's_sign": {"agree": 7, "disagree": 0}, "on_each_pair's_order": {"agree": 21, "disagree": 0}, "mean_difference": -1.73, "mean_absolute_difference_as_percent_of_the_mean_size": 0.7, "mean_absolute_difference_in_changes_between_members_as_percent_of_their_mean_size": 4.0}}}]}